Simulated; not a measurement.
{"step": "CH2NH2* → CH2* + NH2*", "face": "Ni₂Al₃(10-11)", "about": "Part of a network of reactions for the thermal atomic layer deposition of Ni2Al3 on itself. The slab was cut from the crystal at rev-vdW-DF2's lattice (a = 4.023, c = 4.895 Å), and is 8.5 Å thick, with its lowest 56% of atoms held and Al outermost. In rev-vdW-DF2 it had the lowest surface energy of 27 endings of 9 low-index faces that aren't polar, each in its smallest cell, at chemical potentials midway between those of the film's equilibria with its two neighbouring solids. In rev-vdW-DF2's tests of this slab with Cl, CO and an adatom, a finer k-mesh than the energies' moved an energy of adsorption by up to 0.01 eV (0.9%), a wider cell (where the site was the same) by 0.01 eV (0.9%), and more held layers by 0.04 eV (2.9%), where the percentages are of those energies' mean size.", "method": "Plane-wave PAW DFT in our DFT code. rev-vdW-DF2 made the structures and vibrations, from starts that learned potentials proposed, and r²SCAN+rVV10, optB88-vdW and RPBE are single points on those structures. optB88-vdW is close kin to rev-vdW-DF2, so their agreement shows little, and RPBE has no dispersion, so it binds large fragments too weakly. A star marks what is adsorbed. Each fragment is alone in its cell on a clean face, where a film that grows is crowded and rough. Energies are electronic, with no zero-point energy unless they say so. The slab is Al60Ni30, with its lowest 50 atoms held, in a cell of 1.21 nm² by 25 Å, with a dipole correction. Its k-mesh is 2×2 shifted for structures and 3×3 for energies, which are extrapolated from a Gaussian smearing of 0.2 eV. Each energy had a search for lower electronic states. rev-vdW-DF2's also tested for a magnet, and the other methods have spin only where it found one. Wavenumbers are with the slab held still, so by the reduced mass the stretch of a bond to one of its atoms is too low, by up to about half where that atom is much the lighter. Reactants and products are each at their lowest found, and apart, from runs that aren't among those timed here. Atoms count as bonded within 1.22 times the sum of their covalent radii plus 0.1 Å, and hollows of different stacking aren't told apart.", "search": "The learned potential PET-MAD began 18 scans and 40 guesses with the bonds half made, and refined the lowest, which it also tried at 24 other places. Another learned potential climbed from 32 copies of the lowest tops. DFT tried 2 of the lowest paths, and a lower one may exist. Moves between sites and conformers are taken to be faster than the step. One calculator jumped between all these structures, which is the likely cause of any warning on its trajectory's energy.", "known_errors": ["Against 15 barriers of small molecules on Ru, Rh, Ir and NiAl, derived from measurements (three are those of functionals that match molecular beams, one of them RPBE), the mean absolute error was 0.41 eV (46% of the mean size) in rev-vdW-DF2, 0.50 (55%) in r²SCAN+rVV10, 0.35 (39%) in optB88-vdW and 0.16 (18%) in RPBE. On average rev-vdW-DF2 put the 7 from the gas 0.56 eV (77%) too low, the 5 splittings on the surface 0.29 eV (31%) too low and the 3 recombinations 0.28 eV (22%) too high. In rev-vdW-DF2, 29 differences between them of over 0.2 eV (0.87 on average) were 58% off, and 86% had the right sign. So rev-vdW-DF2 missed our pass mark (0.2 eV and 25%, with differences under 50% off and 85% right in sign). RPBE met it. Trends between faces are barely tested. No measured case had a halogen, a precursor or a large ligand, or was on Mo or a silicide.", "A random 162 steps were searched again on PET-MAD alone, about three times as hard and from another seed. In rev-vdW-DF2 its top was over 0.1 eV lower (about 14% of a typical barrier) in 24, and that much higher in 11. Only 10 of the lower ones were converged saddles that lead to the products, and those were at most 0.5 eV lower.", "As a test of the program alone, VASP made r²SCAN+rVV10 single points on the same structures for 1099 steps of smaller fragments without spin. Its barriers differed from our DFT code's by a mean 0.004 eV (0.6% of their mean size), and by at most 0.03."], "outcome": "The top is a saddle that was converged on DFT's forces, with a negative curvature along its mode. DFT relaxations from its two sides gave the structures before and after it. Those could stop at 0.05 eV/Å, so either may be a shelf and no true minimum.", "top_above_the_reactants_eV": {"rev-vdW-DF2": 1.39, "r²SCAN+rVV10": 1.51, "optB88-vdW": 1.3, "RPBE": 1.36, "range": "0.21 eV, 15% of their mean size (0.21 eV without RPBE)"}, "reaction_energy_eV": {"rev-vdW-DF2": -1.09, "r²SCAN+rVV10": -1.14, "optB88-vdW": -1.16, "RPBE": -1.17, "range": "0.08 eV, 7% of their mean size (0.07 eV without RPBE)", "signs": "agree"}, "rates": {"about": "By transition-state theory, at kT/h over the highest in free energy of the top and the two sides, with no tunnelling, diffusion or count of equivalent paths. Where two fragments meet, a constant is per site, and is to be multiplied by both coverages. The adsorbate's atoms vibrate harmonically on a rigid slab, with imaginary modes and those under 50 cm⁻¹ raised to that, which understates the entropy of what is loosely bound.", "°C": [200, 300, 400], "forward": {"rev-vdW-DF2_zero_point_change_to_the_top_eV": -0.19, "rev-vdW-DF2_prefactor_over_the_top_at_300_°C_per_s": "5.2e+13", "log10_rate_constant_per_s": {"rev-vdW-DF2": [0.7, 3.1, 4.8], "r²SCAN+rVV10": [-0.5, 2.1, 3.9], "optB88-vdW": [1.7, 3.9, 5.5], "RPBE": [1.0, 3.4, 5.0], "range": [2.2, 1.8, 1.6], "range_without_RPBE": [2.2, 1.8, 1.6]}}, "backward": {"rev-vdW-DF2_zero_point_change_to_the_top_eV": -0.07, "rev-vdW-DF2_prefactor_over_the_top_at_300_°C_per_s": "5.0e+13", "log10_rate_constant_per_s": {"rev-vdW-DF2": [-12.1, -7.5, -4.2], "r²SCAN+rVV10": [-13.8, -8.9, -5.5], "optB88-vdW": [-11.9, -7.3, -4.1], "RPBE": [-12.6, -7.9, -4.6], "range": [1.9, 1.6, 1.4], "range_without_RPBE": [1.9, 1.6, 1.4]}}}, "in_rev-vdW-DF2": {"apart": {"CH2NH2*": "C to 1 Al; N to 1 Al", "CH2*": "C to 2 Al", "NH2*": "N to 2 Al"}, "along_the_path": {"before": {"eV_against_the_top_on_the_structures_mesh": -1.38, "parting_C1–N4_Å": 1.52, "bonded": "C to 1 Al; N to 1 Al"}, "top": {"eV_against_the_top_on_the_structures_mesh": 0.0, "parting_C1–N4_Å": 2.48, "bonded": "C to 1 Al; N to 1 Al"}, "after": {"eV_against_the_top_on_the_structures_mesh": -1.97, "parting_C1–N4_Å": 3.29, "bonded": "C to 2 Al; N to 2 Al"}}, "at_the_top": {"bonds_to_the_slab_Å": {"C1–Al(s)": [1.93], "N4–Al(s)": [1.89]}, "own_bonds_Å": {"C1–H2": 1.1, "C1–H3": 1.1, "N4–H5": 1.02, "N4–H6": 1.02}, "bader_charge_e": -1.34, "bader_charges_e": {"C1": -0.72, "H2": 0.02, "H3": 0.01, "N4": -1.33, "H5": 0.35, "H6": 0.34}, "work_function_eV": {"clean": 3.87, "with_it": 3.72}, "largest_move_of_a_slab_atom_Å": 0.46, "wavenumbers_cm-1": "294i 117 120 133 311 449 466 535 552 582 669 770 1325 1501 2969 3060 3379 3472", "structure_Å": "C1 0.00 0.00 2.02; H2 0.83 0.32 2.66; H3 -0.93 -0.12 2.59; N4 0.69 -2.38 2.10; H5 -0.04 -2.75 2.72; H6 1.55 -2.28 2.65; Al(s) 0.08 -0.09 0.09; Al(s) 0.74 -2.92 0.29"}}, "run_times": ["a search for a fragment's poses with the learned potential PET-MAD (96 atoms): 244 s on 16 vCPUs (AMD EPYC).", "a search for a step's saddles with the learned potential PET-MAD (96 atoms): 541 s on 16 vCPUs (Intel Xeon).", "rev-vdW-DF2 search for a saddle and its ends in our DFT code, with the learned potential PET-MAD choosing the steps (96 atoms): 696 s on 16 vCPUs (AMD EPYC).", "rev-vdW-DF2 relaxation of a slab in our DFT code (90 atoms): 31 s on 16 vCPUs (AMD EPYC).", "rev-vdW-DF2 single point on a slab in our DFT code, with a search for lower electronic states, 3 runs (90 to 96 atoms): 43 to 650 s each on 16 vCPUs (AMD EPYC, Intel Xeon).", "r²SCAN+rVV10 single point on a slab in our DFT code, with a search for lower electronic states, 2 runs (90 to 96 atoms): 135 to 198 s each on 16 vCPUs (AMD EPYC, Intel Xeon).", "optB88-vdW single point on a slab in our DFT code, with a search for lower electronic states, 2 runs (90 to 96 atoms): 32 to 98 s each on 16 vCPUs (AMD EPYC, Intel Xeon).", "RPBE single point on a slab in our DFT code, with a search for lower electronic states, 2 runs (90 to 96 atoms): 42 to 53 s each on 16 vCPUs (AMD EPYC, Intel Xeon).", "searches for saddles and their ends with a learned potential, and not DFT (96 atoms): 11 s on one shared H100.", "rev-vdW-DF2 force constants of an adsorbate by finite differences in our DFT code (96 atoms): 1,586 s on 16 vCPUs (Intel Xeon)."]}